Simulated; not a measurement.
{"formula": "Ca2RhIrGe4", "space_group": "Amm2", "property": "Bader charges", "method": {"name": "r²SCAN, with Bader's analysis of the density", "program": "our DFT code", "known_error": "In our tests on over 100 crystals, our DFT code's and VASP's mean charges of an element differed by 0.01 e in the median, and by about 0.3 e at most, in perchlorates, where our DFT code's match a calculation with all the electrons."}, "notes": ["Sites are numbered by element in the order of the structure's list, and are given only where an element's atoms differ by 0.05 e or more.", "A Bader charge is not an oxidation state: in a salt it's usually smaller, and in an alloy it also counts how the atoms share the space.", "Our own script averages the atoms' charges, and gives any maximum of the density on a bond between two like atoms of a non-metal or metalloid to those atoms.", "Electrons between the atoms, as in an electride, count as an atom's unless the density has a maximum there.", "The values leave out spin–orbit coupling."], "values": {"mean_charges_e": {"Ca": 1.39, "Rh": -0.96, "Ir": -1.29, "Ge": -0.13}, "charges_of_unlike_sites_e": {"Ge1": -0.17, "Ge2": -0.09}, "mean_basin_volumes_Å3": {"Ca": 13.5, "Rh": 20.5, "Ir": 23.4, "Ge": 20.3}}, "structure": {"cell": {"a": 6.945, "b": 4.081, "c": 10.734}, "sites": [["Ca", "2a", 0, 0, 0], ["Ca", "2b", 0.5, 0, 0.1319], ["Rh", "2a", 0, 0, 0.2754], ["Ir", "2b", 0.5, 0, 0.8559], ["Ge", "4c", 0.1997, 0, 0.7174], ["Ge", "4c", 0.2978, 0, 0.4107]], "relaxed_in": "r²SCAN", "starting_structure": "a calculated one from the Open Quantum Materials Database"}, "ground_state": {"method": "r²SCAN", "program": "our DFT code", "energy_above_hull_meV_per_atom": 77, "magnetic_order": "none"}, "run_times": {"this_property": ["Our DFT code, r²SCAN single point with Bader charges (8 atoms, 576 k-points): 33 s on 4 vCPUs (AMD EPYC)."]}}